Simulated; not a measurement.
{"molecule": "SiH3(NHMe)", "what": "How (methylamino)silane ionises, takes up an electron and breaks into ions, in the gas", "formula": "CH7NSi", "ligands": {"NHMe": "methylamido"}, "about": "Each species is calculated as one molecule in vacuum, in its lowest form found. Molecules are chosen to fill series, and some have never been made.", "series": ["The ions of MH3(NHMe), in the gas", "The ions of Si(NHMe)X3, in the gas", "The ions of SiH3X, in the gas", "The ions of SiHₙ(NHMe), in the gas", "Ions by the loss of H from MH3(NHMe), in the gas", "Ions by the loss of X from Si(NHMe)X3, in the gas", "Ions by the loss of H from SiH3X, in the gas", "Ions by the loss of H from SiHₙ(NHMe), in the gas", "Ions by the loss of NHMe from MH3(NHMe), in the gas", "Ions by the loss of NHMe from Si(NHMe)X3, in the gas", "Ions by the loss of X from SiH3X, in the gas", "Ions by the loss of NHMe from SiHₙ(NHMe), in the gas"], "method": {"program": "PySCF 2.15.1, with density fitting. Our own code converges most of its orbitals, by direct minimisation, moves the atoms, and does some of its sums in a faster order.", "structures": "Relaxed in ωB97X-D3(BJ) and def2-TZVP (def2-SVP on C and H past 12 atoms), with core potentials beyond Kr, and with diffuse s and p functions for an anion. Differences of its forces gave the harmonic vibrations. Hirshfeld's charges and spins rest on spherical, spin-restricted Hartree–Fock atoms in their ground configurations, with fractional fillings.", "search": "A neutral's shapes, conformers and spins were searched with the learned potential OrbMol-v2, and then with DFT. Each ion was relaxed in its likely spins, first in def2-SVP, from the neutral's structure, from forms that the potential proposed and, with up to 8 atoms, from stretched and bent ones. It's the lowest form that any start reached, even if its bonds changed. Other isomers weren't searched for, and may lie lower.", "energies": "Differences of single points on those structures, with all electrons and scalar relativity (X2C), in x2c-TZVPPall with diffuse s, p and d functions (on H, x2c-TZVPall with a diffuse s). Each electronic state is the lowest found in ωB97X-D3(BJ), and the other methods start from it. Open shells are unrestricted, and so is a singlet where that was found to lower it. The main method is ωB97M-V, whose VV10 term is added after convergence, and B2GP-PLYP is a double hybrid. Each species has the spin that is lowest in ωB97M-V, unless all three other functionals put another lower. PBE0, and r²SCAN more so, tend to spread a hole or an extra electron too widely, which makes such ions too stable. An anion counts only if it holds its electron, in ωB97M-V and at its own structure, since the energy of one that doesn't depends on the basis.", "CCSD(T)": "On BHandHLYP's determinant of the same state, in x2c-QZVPPall with diffuse s to f functions (on H, x2c-TZVPPall with diffuse s and p). The empty orbitals are cut to the natural ones with fillings over about 10⁻⁴, and MP2 adds the rest. The valence is correlated, with the outer core of groups 1 to 12 and the filled d shell of groups 13 and 14. It isn't extrapolated to a complete basis.", "shared_terms": "Every method's value includes the same spin–orbit shift, from two-component X2C with Boettger's screening, in a split-valence basis, with 30% exact and 70% non-collinear Slater exchange, whose spin part is scaled where a transition metal's spin would otherwise change. In tests that scaling itself lowered a state by up to 0.14 eV (2% of an ionisation energy), and which states had it isn't recorded. The shift can also miss much of a degenerate level's lowering, which matters most in small radicals of heavy metals. Adiabatic values and thresholds are for 0 K, with the same unscaled zero-point energies. Vertical ones have none. An affinity is positive where the anion lies below the neutral.", "neutrals_whose_search_was_refined_in_PBE0-D3(BJ)_in_dft": ["SiH3(NHMe)", "SiH3", "NHMe"]}, "checks_against_measurements": ["On 58 measured vertical ionisation energies of main-group molecules (all closed-shell, and mostly halides, hydrides and organics), ωB97M-V is off by a mean of 0.14 eV (1.3%), which passes the limit of 3% that was set beforehand, as do its trends. It had no case like this one, so this counts as unchecked.", "On 34 measured adiabatic ionisation energies of main-group molecules (mostly small hydrides, halides and alkyls, and none of Ga, In, Sn or Zn), ωB97M-V is off by a mean of 0.16 eV (1.6%), which passes the limit of 3% that was set beforehand, as do its trends. It had no case like this one, so this counts as unchecked.", "On 16 measured thresholds of dissociative ionisation (of halomethanes, three hydrides and three carbonyls), ωB97M-V is off by a mean of 0.25 eV (2.1%), which passes the limit of 3% that was set beforehand, as do its trends. It had no case like this one, so this counts as unchecked.", "Vertical affinities and the other thresholds have no check of their own."], "check_of_the_search": "120 of these molecules, of up to 25 atoms, were drawn at random and calculated again from other starts, with twice the search. Of 63 main-group ones, 59 kept their ionisation energies and adiabatic affinity within 0.05 eV (about 0.5% of an ionisation energy), and in 1 a value changed by over 0.2 eV or only one search found the ion. Of 57 with a transition metal, 54 kept their ionisation energies and adiabatic affinity within 0.05 eV (about 0.5% of an ionisation energy), and in none a value changed by over 0.2 eV or only one search found the ion.", "check_in_a_second_code": "Psi4 1.11 repeated ωB97M-V's single points for 56 small molecules drawn at random, from its own first guess and with no search for the electronic state. Of 99 adiabatic ionisation energies and affinities, 88 agree within 0.02 eV (about 0.2% of an ionisation energy, or 1% of an affinity), and 9 differ by over 0.1 eV. In 8 of those Psi4's total energies are the higher, as they would be if it stopped in a higher state. The median difference is 0.3 meV. ", "ionisation": {"vertical_ionisation_energy": {"eV": {"ωB97M-V": 9.13, "PBE0-D3(BJ)": 8.95, "r²SCAN-D4": 8.83, "B2GP-PLYP-D3(BJ)": 9.12, "CCSD(T)": 9.22}, "agreement": "They agree on its sign, and span 0.39 eV (4% of ωB97M-V's).", "of_which_eV": {"spin–orbit": 0.0}}, "adiabatic_ionisation_energy": {"eV": {"ωB97M-V": 8.63, "PBE0-D3(BJ)": 8.48, "r²SCAN-D4": 8.39, "B2GP-PLYP-D3(BJ)": 8.6, "CCSD(T)": 8.71}, "agreement": "They agree on its sign, and span 0.32 eV (4% of ωB97M-V's).", "of_which_eV": {"zero-point": -0.04, "spin–orbit": 0.0}}, "the_ion's_relaxation_from_the_neutral's_structure_in_ωB97M-V_eV": -0.46, "the_orbital_that_is_emptied_in_ωB97M-V": {"percent_on": {"N 2p": 72, "H 1s": 22}, "rms_radius_Å": 1.6, "without_that_electron_it_is_a": "doublet"}}, "attachment": {"notes": ["At the neutral's structure, SiH3(NHMe)⁻ isn't bound in these calculations, so no vertical affinity is given.", "No form of SiH3(NHMe)⁻ was found that holds its electron and lies less than 1 eV above SiH3(NHMe), in ωB97X-D3(BJ) and without zero-point energy."]}, "breaking": {"a_threshold_is": "The least energy that an electron has to bring, for two parts at rest in their lowest forms. An ion can appear later than that, since no barrier or rate of breaking is calculated, and attachment happens only at the molecule's resonances, which aren't calculated either. A negative threshold means that the step gives out energy. To break a bond into neutrals or an ion pair, an electron usually has to excite the molecule first, which can take several eV more than the energy given. Only the breaks that are listed were calculated, and another, such as one within a ligand or the loss of H2 or HX, may need less.", "breaks": [{"parts": [{"species": "SiH2(NHMe)", "name": "dihydrido(methylamido)silicon", "spins": {"SiH2(NHMe)": "doublet"}, "notes": ["Its ions weren't calculated here."]}, {"species": "H", "name": "hydrogen atom", "spins": {"H": "doublet", "H⁺": "singlet", "H⁻": "singlet"}, "in_ωB97M-V_eV": {"adiabatic ionisation energy": 13.45, "adiabatic electron affinity": 0.76}}], "thresholds": [{"bond dissociation energy at 0 K": "SiH3(NHMe) → SiH2(NHMe) + H", "eV": {"ωB97M-V": 3.83, "PBE0-D3(BJ)": 3.6, "r²SCAN-D4": 3.6, "B2GP-PLYP-D3(BJ)": 3.73, "CCSD(T)": 3.83}, "agreement": "They agree on its sign, and span 0.23 eV (6% of ωB97M-V's).", "of_which_eV": {"zero-point": -0.26, "spin–orbit": 0.0}}, {"dissociative ionisation": "e⁻ + SiH3(NHMe) → SiH2(NHMe) + H⁺ + 2 e⁻", "eV": {"ωB97M-V": 17.29, "PBE0-D3(BJ)": 17.24, "r²SCAN-D4": 17.21, "B2GP-PLYP-D3(BJ)": 17.31, "CCSD(T)": 17.43}, "agreement": "They agree on its sign, and span 0.22 eV (1% of ωB97M-V's).", "of_which_eV": {"zero-point": -0.26, "spin–orbit": 0.0}, "dissociation_energy_of_SiH3(NHMe)⁺_into_these_in_ωB97M-V_eV": 8.66}, {"dissociative attachment": "e⁻ + SiH3(NHMe) → SiH2(NHMe) + H⁻", "eV": {"ωB97M-V": 3.07, "PBE0-D3(BJ)": 3.02, "r²SCAN-D4": 2.92, "B2GP-PLYP-D3(BJ)": 3.22, "CCSD(T)": 3.11}, "agreement": "They agree on its sign, and span 0.30 eV (10% of ωB97M-V's).", "of_which_eV": {"zero-point": -0.26, "spin–orbit": 0.0}}]}, {"parts": [{"species": "SiH3", "name": "silyl radical", "spins": {"SiH3": "doublet", "SiH3⁺": "singlet", "SiH3⁻": "singlet"}, "in_ωB97M-V_eV": {"adiabatic ionisation energy": 7.97, "adiabatic electron affinity": 1.45}}, {"species": "NHMe", "name": "methylaminyl radical", "spins": {"NHMe": "doublet", "NHMe⁺": "singlet", "NHMe⁻": "singlet"}, "in_ωB97M-V_eV": {"adiabatic ionisation energy, to NHMe⁺ (rearranged)": 5.94, "adiabatic electron affinity": 0.39}, "notes": ["NHMe⁺ has 1 stretched or broken C–H bond (2.00 Å) and 1 new N–H contact at a bonding distance (1.02 Å).", "In the search's def2-SVP, the lowest form with the neutral's bonds is a triplet 3.9 eV higher, which may not be a minimum."]}], "thresholds": [{"bond dissociation energy at 0 K": "SiH3(NHMe) → SiH3 + NHMe", "eV": {"ωB97M-V": 4.11, "PBE0-D3(BJ)": 3.87, "r²SCAN-D4": 3.73, "B2GP-PLYP-D3(BJ)": 4.04, "CCSD(T)": 4.07}, "agreement": "They agree on its sign, and span 0.38 eV (9% of ωB97M-V's).", "of_which_eV": {"zero-point": -0.24, "spin–orbit": 0.0}}, {"dissociative ionisation": "e⁻ + SiH3(NHMe) → SiH3⁺ + NHMe + 2 e⁻", "eV": {"ωB97M-V": 12.08, "PBE0-D3(BJ)": 12.09, "r²SCAN-D4": 12.07, "B2GP-PLYP-D3(BJ)": 12.06, "CCSD(T)": 12.17}, "agreement": "They agree on its sign, and span 0.11 eV (1% of ωB97M-V's).", "of_which_eV": {"zero-point": -0.22, "spin–orbit": 0.0}, "dissociation_energy_of_SiH3(NHMe)⁺_into_these_in_ωB97M-V_eV": 3.45}, {"dissociative ionisation": "e⁻ + SiH3(NHMe) → SiH3 + NHMe⁺ (rearranged) + 2 e⁻", "eV": {"ωB97M-V": 10.05, "PBE0-D3(BJ)": 9.97, "r²SCAN-D4": 9.92, "B2GP-PLYP-D3(BJ)": 10.0, "CCSD(T)": 10.03}, "agreement": "They agree on its sign, and span 0.13 eV (1% of ωB97M-V's).", "of_which_eV": {"zero-point": -0.1, "spin–orbit": 0.0}, "dissociation_energy_of_SiH3(NHMe)⁺_into_these_in_ωB97M-V_eV": 1.42}, {"dissociative attachment": "e⁻ + SiH3(NHMe) → SiH3⁻ + NHMe", "eV": {"ωB97M-V": 2.66, "PBE0-D3(BJ)": 2.56, "r²SCAN-D4": 2.46, "B2GP-PLYP-D3(BJ)": 2.8, "CCSD(T)": 2.7}, "agreement": "They agree on its sign, and span 0.34 eV (13% of ωB97M-V's).", "of_which_eV": {"zero-point": -0.29, "spin–orbit": 0.0}}, {"dissociative attachment": "e⁻ + SiH3(NHMe) → SiH3 + NHMe⁻", "eV": {"ωB97M-V": 3.72, "PBE0-D3(BJ)": 3.6, "r²SCAN-D4": 3.47, "B2GP-PLYP-D3(BJ)": 3.68, "CCSD(T)": 3.64}, "agreement": "They agree on its sign, and span 0.25 eV (7% of ωB97M-V's).", "of_which_eV": {"zero-point": -0.3, "spin–orbit": 0.0}}, {"ion pair": "e⁻ + SiH3(NHMe) → SiH3⁻ + NHMe⁺ (rearranged) + e⁻", "eV": {"ωB97M-V": 8.6, "PBE0-D3(BJ)": 8.65, "r²SCAN-D4": 8.65, "B2GP-PLYP-D3(BJ)": 8.76, "CCSD(T)": 8.66}, "agreement": "They agree on its sign, and span 0.16 eV (2% of ωB97M-V's).", "of_which_eV": {"zero-point": -0.15, "spin–orbit": 0.0}}]}], "notes": ["Some or all of the channels that give an ion of SiH2(NHMe) are missing here, and they may need much less than those given."]}, "structures": [{"species": "SiH3(NHMe)", "spin": "singlet", "in_ωB97X-D3(BJ)": {"parts": [{"part": "Si", "count": 1, "Hirshfeld_charge_e": 0.34}, {"part": "H", "count": 3, "distances_Å": {"Si–H": 1.485}, "Hirshfeld_charge_e": -0.08}, {"part": "NHMe", "count": 1, "distances_Å": {"Si–N": 1.718}, "Hirshfeld_charge_e": -0.09}], "angles_degrees": {"H–Si–H": [107, 108, 111], "H–Si–N": [108, 109, 115]}, "zero_point_energy_eV": 2.168, "atoms_Å": "Si 0.000 0.000 0.000; H 0.045 -0.129 -1.479; H -0.786 1.233 0.298; H 1.363 0.176 0.559; C -1.942 -1.979 0.257; N -0.648 -1.448 0.659; H -2.786 -1.523 0.792; H -2.090 -1.799 -0.811; H -1.983 -3.061 0.412; H -0.377 -1.706 1.594"}}, {"species": "SiH3(NHMe)⁺", "spin": "doublet", "⟨S²⟩_in_ωB97M-V": 0.75, "starts_relaxed": {"by the learned potential": 20, "by DFT": 2}, "in_ωB97X-D3(BJ)": {"parts": [{"part": "Si", "count": 1, "Hirshfeld_charge_e": 0.51, "Hirshfeld_spin": 0.04}, {"part": "H", "count": 2, "distances_Å": {"Si–H": 1.476}, "Hirshfeld_charge_e": -0.01, "Hirshfeld_spin": 0.04}, {"part": "H", "count": 1, "distances_Å": {"Si–H": 1.469}, "Hirshfeld_charge_e": -0.02, "Hirshfeld_spin": 0.01}, {"part": "NHMe", "count": 1, "distances_Å": {"Si–N": 1.844}, "Hirshfeld_charge_e": 0.54, "Hirshfeld_spin": 0.9}], "angles_degrees": {"H–Si–H": [115, 117], "H–Si–N": [102, 103]}, "zero_point_energy_eV": 2.123, "atoms_Å": "Si 0.000 0.000 0.000; H 0.152 -0.770 -1.249; H -1.079 0.997 -0.019; H 1.266 0.414 0.621; C -2.015 -1.558 1.440; N -0.642 -1.286 1.154; H -2.180 -1.435 2.522; H -2.675 -0.902 0.876; H -2.226 -2.617 1.227; H 0.014 -1.908 1.631"}}], "run_times": ["ωB97X-D3(BJ) relaxations of a neutral species, with its vibrations, and its single points in four functionals and with spin–orbit coupling, and its ions at that structure, its Hartree–Fock orbitals and its dipole in small fields, in PySCF, 4 runs (1 to 10 atoms): 6 to 211 s each on 4 vCPUs (AMD EPYC, Intel Xeon).", "CCSD(T) in a quadruple-zeta basis, in PySCF, 12 runs (1 to 10 atoms): 4 to 190 s each on 4 vCPUs (AMD EPYC).", "search over the ions' shapes, conformers and spins, with the learned potential OrbMol-v2, 3 runs (4 to 10 atoms): 14 to 40 s each on 4 vCPUs (AMD EPYC).", "ωB97X-D3(BJ) relaxations of a cation, with its vibrations, and its single points in four functionals and with spin–orbit coupling, in PySCF, 4 runs (1 to 10 atoms): 4 to 264 s each on 4 vCPUs (AMD EPYC).", "ωB97X-D3(BJ) relaxations of an anion, in PySCF (10 atoms): 119 s on 4 vCPUs (AMD EPYC).", "search over shapes, conformers and spins, with the learned potential OrbMol-v2 (9 atoms): 17 s on 4 vCPUs (AMD EPYC).", "ωB97X-D3(BJ) relaxations of a neutral species, with its vibrations, and its single points in four functionals and with spin–orbit coupling, in PySCF (9 atoms): 177 s on 4 vCPUs (AMD EPYC).", "ωB97X-D3(BJ) relaxations of an anion, with its vibrations, and its single points in four functionals and with spin–orbit coupling, in PySCF, 3 runs (1 to 6 atoms): 4 to 78 s each on 4 vCPUs (AMD EPYC)."]}